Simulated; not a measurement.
{"formula": "AgAu2O4", "space_group": "I4_1/a", "property": "dielectric response", "method": {"name": "r²SCAN finite displacements for the vibrations and the Born charges, by forces and Berry phases, and HSE06 perturbation theory for the electronic permittivity, at 0 K, in its magnetic order", "program": "dft", "known_error": "In our tests of this method on magnetic insulators in which HSE06 gave a value, most of them with a U, the electronic permittivity was typically 5% from the measured one (12 crystals, whose mean errors reached 10%), and the static one typically 7% (15, many measured at room temperature, whose mean errors reached 21%), but no tested crystal had a moment on a 4d or 5d metal."}, "notes": ["Perturbation theory here doesn't take r²SCAN with spin, so the electronic permittivity is HSE06's, on the same structure.", "The indices and the reflectance, at normal incidence, hold well below the gap and above the vibrations, and the polarisability is by Clausius and Mossotti's relation. A single permittivity is a mean over directions, and the single index and the reflectance follow from the mean electronic permittivity. The principal indices are listed lowest first, and the birefringence is their spread.", "Tensors have x along a and y in the plane of a and b, and a Born tensor is that of the atom at its site's listed position, with a row for each direction of the field.", "The listed frequencies are harmonic, at Γ and transverse, with each degenerate set given once. Stability away from Γ wasn't calculated.", "The values leave out spin–orbit coupling.", "The remaining notes are on the crystal's structure and ground state.", "r²SCAN can choose the wrong magnetic order, or give one to a crystal that really has none."], "caution": "Some of these results are doubtful; see the notes after them.", "values": {"static_permittivity": 12.2, "electronic_permittivity": 8.93, "ionic_permittivity": 3.29, "refractive_index": 2.99, "principal_refractive_indices": [2.833, 3.063, 3.063], "birefringence": 0.23, "reflectance_below_the_gap": 0.249, "electronic_polarisability_Å3_per_formula_unit": 15.7, "static_permittivity_tensor": [[12.3, 0, 0], [0, 12.3, 0], [0, 0, 12.1]], "electronic_permittivity_tensor": [[9.38, 0, 0], [0, 9.38, 0], [0, 0, 8.03]], "born_charges_e": [{"site": "Ag", "mean": 2.54, "tensor": [[3.05, 0.12, 0], [-0.12, 3.05, 0], [0, 0, 1.52]]}, {"site": "Au", "mean": 1.73, "tensor": [[2.68, 0.55, -0.74], [-0.03, -0.27, -0.45], [0.76, 0.06, 2.78]]}, {"site": "O", "mean": -1.5, "tensor": [[-1.12, -0.41, 0.92], [-0.06, -1.61, -0.43], [0.52, -0.97, -1.77]]}], "infrared_active_frequencies_cm-1": [71, 119, 142, 143, 145, 199, 351, 365, 554, 554, 612, 613], "permittivity_that_each_adds": [0.75, 0.01, 0.0, 1.07, 0.0, 0.1, 0.05, 0.03, 0.41, 0.02, 0.32, 0.53], "other_optical_frequencies_cm-1": [82, 103, 136, 149, 198, 232, 280, 296, 355, 441, 468, 472, 542, 582, 595, 621, 622], "highest_polar_longitudinal_frequency_cm-1": 672}, "structure": {"origin_choice": 2, "cell": {"a": 5.854, "c": 10.6}, "sites": [["Ag", "4a", 0, 0.25, 0.125], ["Au", "8d", 0, 0, 0.5], ["O", "16f", 0.1891, 0.0405, 0.344]], "relaxed_in": "r²SCAN", "starting_structure": "a calculated one from the Open Quantum Materials Database"}, "ground_state": {"method": "r²SCAN", "program": "dft", "energy_above_hull_meV_per_atom": 0, "magnetic_order": "ferromagnetic"}, "notes_on_the_results": {"notes": ["Of the 3.29 that the ions add to the mean permittivity, 1.07 comes from the vibration at 143 cm⁻¹ (kinetic energy 50% Au and 47% Ag), 0.75 from that at 71 cm⁻¹ (78% Ag and 20% Au) and 0.53 from that at 613 cm⁻¹ (91% O). The polar vibrations' mean frequency, weighted by what each adds and taken over inverse squares, is 125 cm⁻¹.", "The lowest optical vibration's kinetic energy is 78% Ag and 20% Au, and the highest one's 100% O.", "Where the gap without exact exchange is narrow or closed, as it is here, HSE06's electronic permittivity can be far off.", "The structure's symmetry forbids piezoelectricity.", "A comparison in PBEsol, with a U of 5 eV on Ag, on the crystal relaxed again, gave no result. In PBEsol+U the crystal has no gap, so it screens a steady field completely. That relaxation, and any run in PBEsol with phonons or Berry phases, count in this record's times, but not in its values.", "The remaining notes are on the crystal's structure and ground state.", "Without a U, the gap in r²SCAN of a compound with moments on an open d shell can be several times too narrow."]}, "run_times": {"this_property": ["r²SCAN finite-difference Γ-point phonons with their ground state (14 atoms, 200 k-points, spin-polarised): 6.8 min on 16 vCPUs (Intel Xeon).", "r²SCAN single point with Berry-phase polarisation, 12 runs (14 atoms, 7×7×7 k-mesh, spin-polarised): 15 s to 1.8 min each on 16 vCPUs (Intel Xeon), summing to 14 min.", "HSE06 single point (14 atoms, 4×4×4 k-mesh, spin-polarised): 55 s on 16 vCPUs (Intel Xeon).", "HSE06 DFPT permittivity and Born charges with their ground state (14 atoms, 4×4×4 k-mesh, further k-points of its own for the field's response, spin-polarised): 9.3 min on 32 vCPUs (Intel Xeon).", "PBEsol+U single point, 4 runs (14 atoms, spin-polarised): from 8 s to 10 s (both of those: 4×4×4 k-mesh) on 4 vCPUs (AMD EPYC), summing to 34 s.", "PBEsol+U single point (14 atoms, 576 k-points, spin-polarised): 16 s on 16 vCPUs (AMD EPYC).", "PBEsol+U search for the lowest filling of the orbitals, 2 runs (14 atoms, 16 k-points, spin-polarised, light settings): 5 to 15 s each on 4 vCPUs (AMD EPYC).", "PBEsol+U relaxation (14 atoms, 200 k-points, spin-polarised, 6 steps): 9 s on 16 vCPUs (AMD EPYC).", "PBEsol+U single point with band energies, 5 runs (14 atoms, 576 k-points, spin-polarised): from 15 s (bands at 3 k-points) to 43 s (bands at 641 k-points) on 16 vCPUs (AMD EPYC), summing to 1.9 min.", "Together these used 12 vCPU-hours."]}}